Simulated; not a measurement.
{"what": "The passage of one Mo atom through monolayer h-BN with a four-atom hole (one B and its three neighbours).", "series": ["Metals through monolayer h-BN with a four-atom hole (one B and its three neighbours) (the metal changes)", "Mo through openings in monolayer h-BN (the opening changes)"], "method": "Plane-wave PAW DFT in our DFT code, with a smooth cutoff about 510 eV, Gaussian smearing of 0.01 eV, a dipole correction and a search for lower electronic states at each minimum and top. Structures, and every value that names no other method, are from r²SCAN+rVV10 on Γ alone, at its own lattice constant. The values of HSE06+rVV10, rev-vdW-DF2, RPBE are single points at those structures, and not their own minima or saddles. HSE06's rVV10 has our DFT code's own fitted damping. RPBE has no dispersion. The periodic cell is neutral, with one guest, and the sheet free-standing, with no substrate, metal film or field. Energies are static, with no zero-point or thermal terms, and with collinear spin and no spin–orbit coupling.", "search": "The learned potential PET-MAD-S 1.6 proposed the structures: it dropped the atom on up to ten spots of each face (or of one, where they're alike) and put it at 16 random places in the sheet, all within 3.1 Å of the defect's middle. The minima and tops given here were then relaxed in r²SCAN+rVV10, with every atom free and the cell fixed, the tops by a climbing elastic band. The atom was also dropped into the widest channel in r²SCAN+rVV10 itself. The path is the lowest over all those hops, which may be joined through copies by symmetry. Hops that looked far lower than the highest weren't climbed. No path was tried on which the atom stays behind in place of one of the sheet's, so a lower route may exist.", "lab_check": "The barriers are unchecked, as we found no measured one for a metal's passage through a known opening. Against related measurements, mostly on supported sheets or bulk crystals, r²SCAN+rVV10 missed two of our marks. Taking a top under the free atom's energy plus 0.3 eV as passable, it gave 4 of 5 reported outcomes (3 of them inferred with DFT's help), but not the only one that was blocked, Au at bilayer silica. For K on graphene it gave a binding 46% (0.46 eV) stronger, and a height just over 7% lower, than those on graphite, against marks of 25% and 7%. It met our marks on 6 bond lengths in graphene's holes (1.2% off on average; 4 are EXAFS fits of N-doped carbon powders) and on adatoms' sites and magnetism (5 of 6 right, but not Co's site).", "known_errors": "The search can miss a lower path or minimum. A second one, with other random starts and twice the effort, moved 5 of 58 random cases' barriers by over 0.1 eV: one down by 0.4 eV (53%), and four up by 8 to 14%. Another learned potential led DFT to a barrier over 0.1 eV lower in 2 of 27 (by 4 to 5%), and to such a deeper minimum in 1 of 28 (by 7% of its binding). Cells about twice as large moved 10 barriers by 0.05 eV on average (1.5% of their mean, but 45% of the smallest), and their binding energies by up to 7%, though the cases that depend most on the k-mesh weren't among them. In 4 cases VASP, on the same structures, differed by up to 0.02 eV in the barrier (at most 8%) and up to 0.13 eV in the binding energy (29% of that one).", "definitions": "A minimum counts if the guest has pulled none of the sheet's atoms from its place and lies within 3.9 Å of the defect's axis, or else only where no other was found. A landing is the lowest such one that an atom dropped from that side relaxed into, which can lie within the sheet, or at which the proposed paths stopped at over 0.5 Å from the middle on that side, if the way from there has the same top. A barrier is the path's top over that landing, so it leaves out the energy to get away again afterwards. The binding energy is the free atom's and the empty sheet's, less that of the deepest minimum that counts, which needn't lie on the path. A height is over the sheet's middle plane, as that lies about the atom. The solid metal is bcc Mo.", "empty_sheet": {"cell": "B35N33", "unstrained_lattice_constant_A": 2.499, "faces_are_alike": true, "widest_straight_channel_radius_to_the_nuclei_A": 2.35, "buckling_A": 0.0, "cell_moment_muB": {"r²SCAN+rVV10": 0.0, "HSE06+rVV10": 0.0, "rev-vdW-DF2": 0.0, "RPBE": 0.0}, "highest_filled_and_lowest_empty_level_from_the_upper_vacuum_eV": {"r²SCAN+rVV10": [-6.24, -2.05], "HSE06+rVV10": [-6.78, -1.82]}, "about": "This is the lowest form that was found from starts near the plain cut. One whose atoms have hopped to other sites could be lower.", "largest_move_as_the_opening_relaxed_A": 0.27}, "free_atom_moment_muB": {"r²SCAN+rVV10": 6.0, "HSE06+rVV10": 6.0, "rev-vdW-DF2": 6.0, "RPBE": 6.0}, "outcome": "From above the atom relaxes as far as it does from below, so no barrier was found on the way in. What holds it back is the depth of its minimum. In r²SCAN+rVV10 the opening holds the atom 2.4 eV more tightly than the perfect sheet does, so getting away costs more than passing.", "energies": {"barrier_from_above_eV": {"r²SCAN+rVV10": 0.0}, "binding_energy_eV": {"r²SCAN+rVV10": 2.63, "HSE06+rVV10": 2.7, "rev-vdW-DF2": 3.05, "RPBE": 2.03}, "deepest_minimum_over_the_solid_metal_eV": {"r²SCAN+rVV10": 3.36}, "deepest_minimum_over_an_adatom_on_the_perfect_sheet_eV": {"r²SCAN+rVV10": -2.38, "HSE06+rVV10": -2.47, "rev-vdW-DF2": -2.8, "RPBE": -2.16}}, "agreement": {"binding_energy": "The 4 functionals span 1.02 eV (39% of r²SCAN+rVV10's value), and agree on the sign."}, "landing_from_above": {"height_A": -0.0, "nearest_neighbours_A": {"B": [2.05, 2.05, 2.41, 2.42], "N": [2.21]}, "guest_hirshfeld_moment_muB": 1.8, "guest_bader_charge_e": 0.57, "largest_move_of_a_sheet_atom_A": 0.16, "cell_moment_muB": {"r²SCAN+rVV10": 2.0, "HSE06+rVV10": 2.0, "rev-vdW-DF2": 2.0, "RPBE": 2.0}, "highest_filled_and_lowest_empty_level_from_the_upper_vacuum_eV": {"r²SCAN+rVV10": [-4.15, -2.68], "HSE06+rVV10": [-4.42, -2.31]}}, "structures": {"about": "Cartesian positions in Å, from r²SCAN+rVV10, of the guest and of 24 of the sheet's atoms about its way.", "cell": [[14.996, 0.0, 0.0], [-7.498, 12.987, 0.0], [0.0, 0.0, 14.0]], "empty": ["B -1.00 2.13 0.00", "B -2.47 4.30 0.00", "N -1.22 3.57 0.00", "B 1.34 -1.93 0.00", "N 2.48 -2.84 0.00", "B 2.34 -0.19 0.00", "N 3.70 -0.73 0.00", "B 1.00 2.13 0.00", "N 2.26 1.31 0.00", "B 0.00 4.34 0.00", "N 1.22 3.57 0.00", "B 3.76 -2.17 0.00", "B 3.61 2.09 0.00", "B -4.96 -0.01 0.00", "N -3.70 -0.73 0.00", "N -4.93 1.43 0.00", "B -3.76 -2.17 0.00", "N -2.48 -2.84 0.00", "B -2.34 -0.19 0.00", "B -3.61 2.09 0.00", "N -2.26 1.31 0.00", "B 0.00 -4.17 0.00", "B -1.34 -1.93 0.00", "N 0.00 -2.61 0.00"], "landing_from_above": ["Mo -0.47 0.27 0.00", "B -1.12 2.21 0.00", "B -2.48 4.33 0.00", "N -1.23 3.63 0.00", "B 1.27 -2.03 0.00", "N 2.48 -2.84 0.01", "B 2.40 -0.09 0.00", "N 3.70 -0.73 0.00", "B 1.11 2.10 0.00", "N 2.41 1.37 -0.01", "B 0.02 4.34 0.01", "N 1.23 3.57 0.00", "B 3.75 -2.16 0.01", "B 3.69 2.12 -0.01", "B -5.00 -0.01 0.00", "N -3.76 -0.75 0.00", "N -4.96 1.43 -0.01", "B -3.75 -2.19 0.00", "N -2.47 -2.85 0.00", "B -2.48 -0.13 0.00", "B -3.68 2.12 -0.01", "N -2.38 1.37 -0.01", "B 0.01 -4.26 -0.01", "B -1.26 -2.01 0.00", "N 0.02 -2.77 -0.01"]}, "run_times": ["relaxation with r²SCAN+rVV10 in our DFT code (2 atoms): 4 s on 8 vCPUs (AMD EPYC).", "starting structures, relaxed by the learned potential PET-MAD-S 1.6 (68 atoms): 52 s on 4 vCPUs (AMD EPYC).", "r²SCAN+rVV10 relaxations in our DFT code, with searches for lower electronic states, 22 runs (68 to 69 atoms): 28 to 471 s each on 16 vCPUs (AMD EPYC).", "a search for resting places and paths, by the learned potential PET-MAD-S 1.6 (69 atoms): 164 s on 8 vCPUs (AMD EPYC).", "single points in our DFT code, with searches for lower electronic states, by r²SCAN+rVV10, rev-vdW-DF2, RPBE, 3 runs (1 to 69 atoms): 40 to 126 s each on 16 vCPUs (AMD EPYC).", "HSE06+rVV10 single point in our DFT code, started from r²SCAN+rVV10's, with searches for lower electronic states, 3 runs (1 to 69 atoms): 12 to 35 s each on one H200.", "r²SCAN+rVV10 relaxation of the solid metal in our DFT code (1 atoms): 9 s on 8 vCPUs (AMD EPYC)."]}